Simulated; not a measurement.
{"formula": "BaNb2O6", "space_group": "Pbam", "property": "phonon spectrum", "method": {"name": "harmonic phonons by finite displacements in r²SCAN", "program": "The DFT code for the forces and phonopy 4.13 for the interpolation, with our own scripts for the force constants and sums", "known_error": "In our tests of r²SCAN on insulators without moments, the highest optical frequency at Γ, without any longitudinal shift, was typically 1.3% from the measured one (91 crystals) and the entropy at 298 K 1.2% (62), with nine in ten within about 6 and 4%, but one soft polar mode was 30% too low."}, "notes": ["The force constants are from frozen waves at 8 distinct wavevectors, on a superlattice that is at least 7 Å across.", "The LO–TO splitting is from Born charges and ε∞ found by perturbation theory with r²SCAN.", "The optical frequencies at Γ are without the shift of the longitudinal modes.", "The sums over the modes are given whether or not the crystal survives to each temperature, and leave out anharmonicity and thermal expansion.", "An instability between the calculated wavevectors could be missed, as could a weak one to a uniform strain.", "The Debye temperature is that of a Debye spectrum with the same mean frequency, and can lie far from the usual one, which rests on the sound waves.", "The dispersion's lines are in the reciprocal axes of the conventional cell, and run from Γ up to the wave that doubles the primitive cell. A point with * is interpolated, which is least sure for the lowest branches, and can make a real mode imaginary. At ζ = 0 the longitudinal modes have their shift for that direction. On a superlattice under 10 Å across, a low mode with * can be off by half or more, as one was in our test of HfVGe. Here the interpolation may well make the lowest modes too soft.", "Wavevectors q are in the reciprocal axes of the conventional cell.", "The remaining notes are on the crystal's structure and ground state.", "A measured crystal that otherwise matches it is reported with a distortion to a lower symmetry, which the calculated one lacks.", "In a wide-gap oxide of Ti, V, Nb, Ta, Mo or W, the gap in r²SCAN is typically 0 to 15% below the measured edge of absorption, by our tests."], "caution": "Some of these results are doubtful; see the notes after them.", "structure": {"cell": {"a": 6.13, "b": 10.47, "c": 3.897}, "sites": [["Ba", "2a", 0, 0, 0], ["Nb", "4h", 0.0447, 0.3483, 0.5], ["O", "4g", 0.0925, 0.3483, 0], ["O", "4h", 0.1136, 0.8048, 0.5], ["O", "4h", 0.1955, 0.5397, 0.5]], "relaxed_in": "r²SCAN", "starting_structure": "a measured one from the Crystallography Open Database"}, "values": {"has_imaginary_modes": false, "highest_frequency_cm-1": 879, "optical_frequencies_at_gamma_cm-1": [22, 38, 45, 68, 78, 84, 84, 94, 114, 123, 126, 138, 162, 175, 176, 186, 189, 194, 224, 258, 263, 274, 291, 298, 303, 307, 311, 316, 320, 333, 340, 359, 360, 392, 397, 418, 425, 447, 465, 476, 477, 499, 513, 535, 635, 649, 711, 714, 762, 827, 837], "highest_longitudinal_frequency_at_gamma_cm-1": 845, "frequencies_at_zone_boundary_cm-1": {"q = (1/2, 1/2, 1/2)": [22, 22, 80, 80, 109, 109, 134, 134, 139, 139, 144, 144, 176, 176, 199, 199, 214, 214, 218, 218, 251, 251, 285, 285, 310, 310, 332, 332, 334, 334, 367, 367, 396, 396, 411, 411, 442, 442, 453, 453, 463, 463, 546, 546, 601, 601, 626, 626, 667, 667, 869, 869, 869, 869], "q = (1/2, 0, 1/2)": [25, 25, 79, 79, 105, 105, 124, 124, 130, 130, 164, 164, 187, 187, 196, 196, 200, 200, 217, 217, 269, 269, 287, 287, 292, 292, 324, 324, 349, 349, 357, 357, 399, 399, 416, 416, 435, 435, 456, 456, 462, 462, 552, 552, 596, 596, 627, 627, 667, 667, 868, 868, 870, 870], "q = (0, 1/2, 0)": [28, 28, 42, 42, 48, 48, 66, 66, 90, 90, 102, 102, 124, 124, 158, 158, 172, 172, 184, 184, 242, 242, 275, 275, 280, 280, 296, 296, 306, 306, 327, 327, 344, 344, 355, 355, 393, 393, 430, 430, 460, 460, 474, 474, 508, 508, 643, 643, 712, 712, 762, 762, 841, 841], "q = (1/2, 1/2, 0)": [35, 35, 53, 53, 59, 59, 78, 78, 91, 91, 104, 104, 147, 147, 159, 159, 183, 183, 200, 200, 212, 212, 237, 237, 243, 243, 290, 290, 309, 309, 328, 328, 340, 340, 350, 350, 400, 400, 477, 477, 479, 479, 482, 482, 498, 498, 590, 590, 664, 664, 781, 781, 843, 843], "q = (1/2, 0, 0)": [35, 35, 53, 53, 57, 57, 78, 78, 91, 91, 109, 109, 141, 141, 158, 158, 180, 180, 189, 189, 194, 194, 252, 252, 271, 271, 279, 279, 305, 305, 331, 331, 336, 336, 353, 353, 389, 389, 476, 476, 479, 479, 495, 495, 498, 498, 588, 588, 667, 667, 781, 781, 841, 841], "q = (0, 0, 1/2)": [46, 55, 61, 92, 97, 112, 116, 127, 132, 134, 142, 147, 176, 180, 187, 195, 196, 205, 205, 243, 265, 265, 286, 319, 322, 323, 324, 335, 337, 351, 359, 359, 367, 369, 410, 419, 434, 441, 447, 449, 460, 478, 536, 571, 600, 616, 628, 629, 654, 666, 852, 857, 879, 879], "q = (0, 1/2, 1/2)": [49, 49, 80, 80, 113, 113, 118, 118, 138, 138, 138, 138, 164, 164, 198, 198, 225, 225, 229, 229, 237, 237, 310, 310, 316, 316, 339, 339, 341, 341, 356, 356, 369, 369, 416, 416, 432, 432, 456, 456, 467, 467, 555, 555, 607, 607, 629, 629, 660, 660, 854, 854, 879, 879]}, "dispersion_cm-1": {"(ζ, 0, 0)": {"ζ = 0": [0, 0, 0, 22, 38, 45, 69, 78, 84, 84, 94, 114, 123, 138, 160, 162, 175, 176, 186, 189, 194, 224, 258, 263, 274, 291, 302, 307, 311, 316, 320, 322, 333, 348, 359, 360, 392, 397, 425, 447, 465, 476, 477, 494, 499, 513, 535, 649, 701, 711, 714, 827, 834, 837], "ζ = 1/4*": [26, 40, 41, 44, 45, 60, 75, 77, 90, 90, 92, 102, 133, 147, 150, 150, 172, 182, 183, 191, 211, 211, 237, 259, 281, 283, 287, 298, 305, 313, 324, 327, 330, 341, 351, 372, 378, 393, 455, 458, 473, 478, 483, 494, 502, 509, 552, 623, 674, 697, 751, 804, 835, 845], "ζ = 1/2": [35, 35, 53, 53, 57, 57, 78, 78, 91, 91, 109, 109, 141, 141, 158, 158, 180, 180, 189, 189, 194, 194, 252, 252, 271, 271, 279, 279, 305, 305, 331, 331, 336, 336, 353, 353, 389, 389, 476, 476, 479, 479, 495, 495, 498, 498, 588, 588, 667, 667, 781, 781, 841, 841]}, "(0, ζ, 0)": {"ζ = 0": [0, 0, 0, 22, 38, 45, 68, 84, 84, 94, 100, 114, 123, 126, 138, 172, 175, 176, 189, 194, 224, 252, 258, 263, 274, 291, 298, 303, 311, 316, 320, 333, 340, 341, 359, 360, 395, 397, 418, 438, 447, 465, 476, 477, 499, 513, 635, 649, 711, 714, 762, 762, 837, 845], "ζ = 1/4*": [19, 25, 29, 35, 37, 46, 69, 74, 85, 93, 98, 116, 119, 126, 143, 172, 174, 179, 180, 188, 230, 253, 258, 275, 275, 287, 295, 301, 310, 313, 320, 331, 342, 342, 357, 357, 394, 394, 423, 436, 451, 468, 470, 476, 502, 511, 638, 648, 711, 713, 762, 762, 838, 844], "ζ = 1/2": [28, 28, 42, 42, 48, 48, 66, 66, 90, 90, 102, 102, 124, 124, 158, 158, 172, 172, 184, 184, 242, 242, 275, 275, 280, 280, 296, 296, 306, 306, 327, 327, 344, 344, 355, 355, 393, 393, 430, 430, 460, 460, 474, 474, 508, 508, 643, 643, 712, 712, 762, 762, 841, 841]}, "(0, 0, ζ)": {"ζ = 0": [0, 0, 0, 22, 38, 45, 68, 78, 84, 94, 110, 114, 123, 126, 162, 175, 176, 186, 189, 194, 224, 258, 263, 274, 291, 298, 303, 307, 311, 316, 317, 333, 340, 359, 360, 392, 397, 411, 418, 425, 447, 465, 476, 477, 499, 535, 635, 649, 711, 714, 762, 827, 833, 837], "ζ = 1/4*": [39, 50, 61, 86, 90, 107, 115, 118, 134, 140, 149, 158, 163, 180, 198, 203, 204, 212, 216, 223, 229, 247, 264, 270, 275, 275, 285, 316, 344, 347, 347, 351, 360, 375, 383, 392, 408, 409, 425, 439, 459, 469, 529, 541, 567, 572, 632, 640, 683, 691, 804, 845, 848, 848], "ζ = 1/2": [46, 55, 61, 92, 97, 112, 116, 127, 132, 134, 142, 147, 176, 180, 187, 195, 196, 205, 205, 243, 265, 265, 286, 319, 322, 323, 324, 335, 337, 351, 359, 359, 367, 369, 410, 419, 434, 441, 447, 449, 460, 478, 536, 571, 600, 616, 628, 629, 654, 666, 852, 857, 879, 879]}}, "density_of_states": {"bin_width_cm-1": 50, "percent_of_modes": [2, 9, 10, 10, 9, 8, 11, 7, 6, 6, 3, 4, 4, 3, 0, 1, 4, 3]}, "mean_frequency_cm-1": 343, "mean_frequency_by_element_cm-1": {"Ba": 93, "Nb": 249, "O": 416}, "debye_temperature_of_the_mean_frequency_K": 658, "widest_gap_cm-1": 0, "zero_point_energy_meV_per_atom": 63.8, "vibrational_free_energy_meV_per_atom": {"50 K": 63, "100 K": 61, "200 K": 51, "298 K": 32, "600 K": -61, "1000 K": -241}, "vibrational_entropy_J_per_K_mol_atoms": {"50 K": 2.0, "100 K": 6.1, "200 K": 14.6, "298 K": 21.6, "600 K": 36.7, "1000 K": 48.9}, "isochoric_heat_capacity_J_per_K_mol_atoms": {"50 K": 3.7, "100 K": 8.7, "200 K": 15.8, "298 K": 19.4, "600 K": 23.2, "1000 K": 24.3}, "isochoric_specific_heat_at_298_K_J_per_g_K": 0.416, "mean_on_site_force_constant_N_per_m": {"Ba": 91, "Nb": 483, "O": 204}, "rms_displacement_along_one_axis_at_298_K_Å": null, "rms_displacement_along_one_axis_at_0_K_Å": null, "rms_displacement_by_axis_at_298_K_Å": null}, "ground_state": {"method": "r²SCAN", "program": "dft", "energy_above_hull_meV_per_atom": 0, "magnetic_order": "none"}, "notes_on_the_results": {"notes": ["No mode is imaginary at the wavevectors that were calculated. Between them the interpolation dips to 53i cm⁻¹ in a few modes, which is probably its own error. Calculated directly at q = (0, 0, 1/8), where it gave 53i, the lowest mode is 32 cm⁻¹.", "The zone's boundary is listed only where a wave doubles the cell. The softest mode there has 77% of its kinetic energy on Ba and 22% on O. Ba moves furthest.", "The spectrum has no gap wider than 6 cm⁻¹.", "The displacements are unsettled and may be far off, and the sums at 50 to 200 K are less sure than the rest, since they rest on the longest waves, which the interpolation makes too soft.", "The remaining notes are on the crystal's structure and ground state.", "The crystal's relaxation began in space group P2_1/c with 18 atoms in the primitive cell, and ended within 0.03 Å of the higher symmetry of space group Pbam."]}, "run_times": {"this_property": ["r²SCAN single point, 22 runs (18 atoms): from 11 s (120 k-points) to 45 s (64 k-points) on 4 vCPUs, summing to 10 min.", "r²SCAN single point, 67 runs: from 12 s (36 atoms, 32 k-points) to 6.6 min (144 atoms, 15 k-points) on 16 vCPUs, summing to 53 min.", "r²SCAN DFPT permittivity and Born charges with their ground state (18 atoms, 36 k-points, 360-point k-mesh for the field's response in a reduced basis): 4.6 min on 16 vCPUs (AMD EPYC).", "phonopy, phonon spectrum and thermal properties from given force constants (18 atoms): 3 s on 4 vCPUs (AMD EPYC).", "phonopy, phonon density of states from given force constants (18 atoms): 1 s on 4 vCPUs (AMD EPYC).", "phonopy, phonon dispersion from given force constants (18 atoms): 1 s on 4 vCPUs (AMD EPYC).", "Together these used 16 vCPU-hours."]}}